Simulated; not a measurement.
{"formula": "SbSI", "space_group": "Pnma", "property": "relaxed structure and ground state", "method": {"name": "PBEsol", "program": "VASP 6.6.1", "in_general": "The crystal is relaxed with density functional theory in VASP, a plane-wave PAW code, using PBEsol, a GGA functional, with spin. DFT starts from a learned potential's guess (PET-MAD or PET-OMat) where that lies near the starting structure, and from the starting structure too where the guess goes far. A few collinear magnetic orders are tried wherever a moment survives, and the relaxation keeps the starting symmetry unless such an order lowers it. All this is at 0 K, for perfectly ordered crystals, without zero-point energy, spin–orbit coupling, a Hubbard U or long-range dispersion forces. VASP gives the energies, forces and stresses, and our own optimiser moves the atoms and the cell, with the stress corrected for the finite cutoff.", "caveats": ["Spin–orbit coupling, which is left out, may narrow this gap. In our tests on 207 iodides, pooled over methods from PBE and r²SCAN to hybrids and G₀W₀, it took 0.2 eV off the gap in the median, and up to 0.5."]}, "structure": {"cell": {"a": 8.468, "b": 4.037, "c": 10.176}, "sites": [["Sb", "4c", 0.1201, 0.25, 0.1251], ["S", "4c", 0.3416, 0.25, 0.4554], ["I", "4c", 0.017, 0.25, 0.6729]], "relaxed_in": "PBEsol", "starting_structure": "a measured one from the Crystallography Open Database", "before_relaxation": {"space_group": "Pnma", "cell": {"a": 8.52, "b": 4.1, "c": 10.13}, "sites": [["Sb", "4c", 0.1189, 0.25, 0.1243], ["S", "4c", 0.3404, 0.25, 0.4502], ["I", "4c", 0.008, 0.25, 0.6724]]}}, "values": {"volume_Å3_per_atom": 28.99, "density_g_per_cm3": 5.36, "formation_energy_eV_per_atom": -0.334, "band_gap_eV": 1.49, "least_direct_gap_eV": 1.59, "magnetic_order": "none"}, "measured": ["Measured at an unlisted temperature: a = 8.520 Å, b = 4.100 Å and c = 10.130 Å (Kikuchi et al., Journal of the Physical Society of Japan 23, 337, 1967; COD 1537520). The relaxed volume is 1.7% smaller. In the measured cell, the relaxed fractional coordinates put every atom within 0.08 Å of its measured place."], "notes_on_the_results": {"notes": ["Relaxed SbSI: space group Pnma, 12 atoms in the primitive cell, 28.99 Å³ per atom, 5.36 g/cm³", "Neighbours: Sb has 3 S (1 at 2.50 and 2 at 2.68 Å) and 4 I (2 at 3.11 and 2 at 3.71 Å). S has 3 Sb (1 at 2.50 and 2 at 2.68 Å). I has 4 Sb (2 at 3.11 and 2 at 3.71 Å, the nearest two 81° apart). The shortest Sb–Sb distance is 3.83 Å.", "The strongest bonds, judged by their lengths, form chains, and the shortest contact between those is S–I at 3.53 Å.", "Formation energy: −0.334 eV per atom, from rhombohedral Sb (space group R-3m), orthorhombic S₈ (space group Fddd) and solid I₂ (space group Cmce).", "Magnetism: no moments survive from a start with parallel spins.", "Band gap (PBEsol): 1.49 eV, indirect, from a point near k = (0.5, 0.13, 0) to a point near k = (0.29, 0, 0.42). The least direct gap is 1.59 eV, at a point near k = (0.24, 0, 0.39). Spin–orbit coupling, which is left out, may narrow this gap. In our tests on 207 iodides, pooled over methods from PBE and r²SCAN to hybrids and G₀W₀, it took 0.2 eV off the gap in the median, and up to 0.5. Here k is in the reciprocal axes of the conventional cell."]}, "run_times": {"this_calculation": ["VASP, PBEsol single point (12 atoms, 16 k-points, spin-polarised, light settings): 32 s on 16 vCPUs (AMD EPYC).", "The learned potential PET-OMat, finite-difference Hessian to precondition DFT's relaxation, 2 runs (12 atoms): 8 to 9 s each on 4 vCPUs.", "VASP, PBEsol relaxation, 2 runs (12 atoms): 2.7 min (72 k-points, 3 steps) and 3.6 min (16 k-points, 8 steps) on 16 vCPUs (AMD EPYC).", "VASP, PBEsol single point with band energies (12 atoms, 36 k-points, bands at 164 k-points): 6.4 min on 16 vCPUs (Intel Xeon).", "Together these used 3.5 vCPU-hours."]}}